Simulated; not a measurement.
{"formula": "K2PbNiO4", "space_group": "C2", "property": "effective masses", "method": {"name": "r²SCAN+U without spin–orbit coupling or phonons, as the bare bands' conductivity masses, averaged over each edge's carriers at 300 K", "program": "The DFT code and BoltzTraP2 26.3.1", "known_error": "We have no test on magnets, whose masses depend strongly on the functional and the U."}, "notes": ["A carrier's mass is the harmonic mean over directions.", "The distance to the next band is the least at one k-point, among the states within 0.1 eV of the edge.", "A density-of-states mass is that of one band with both spins which would hold as many carriers.", "The moments are held in their order, which a real crystal may have lost at 300 K. Another order, even of nearly the same energy, can halve or double a heavy mass.", "These masses can depend strongly on the U, and with the same U two codes differed by a quarter in one of our tests. Real carriers in such a crystal may hop as small polarons, which are left out.", "Coordinates of k are in the reciprocal axes of the conventional cell.", "The remaining notes are on the crystal's structure and ground state.", "In our tests on oxides of divalent Mn or Ni, the gap in r²SCAN with a U was mostly too narrow, by up to 1.8 eV.", "r²SCAN+U can choose the wrong magnetic order, or give one to a crystal that really has none."], "caution": "Some of these results are doubtful; see the notes after them.", "structure": {"cell": {"a": 7.869, "b": 7.39, "c": 5.966, "beta": 130.95}, "sites": [["K", "2a", 0, 0, 0], ["K", "2b", 0, 0.2366, 0.5], ["Pb", "2a", 0, 0.5167, 0], ["Ni", "2b", 0, 0.7631, 0.5], ["O", "4c", 0.163, 0.6898, 0.9111], ["O", "4c", 0.2435, 0.9089, 0.5827]], "relaxed_in": "r²SCAN+U (U = 2.4 eV on Ni)", "starting_structure": "a calculated one from the Alexandria database"}, "values": {"electron_mass_mₑ": 0.45, "electron_masses_by_direction_mₑ": {"along b": 0.39, "at 15° from the normal to the ab plane": 0.42, "at 15° from a": 0.57}, "electron_density_of_states_mass_mₑ": 0.28, "effective_density_of_conduction_states_at_300_K_per_cm3": 3.8e+18, "conduction_bottom_at": "Γ", "distance_to_the_next_conduction_band_of_its_spin_eV": 2.18, "distance_to_the_conduction_bottom_of_the_other_spin_eV": 0.09, "hole_mass_mₑ": 2.1, "hole_masses_by_direction_mₑ": {"at 11° from the normal to the ab plane": 1.5, "along b": 1.7, "at 11° from a": 7.1}, "hole_density_of_states_mass_mₑ": 2.8, "effective_density_of_valence_states_at_300_K_per_cm3": 1.2e+20, "valence_top_at": "near k = (0.21, 0, −0.12)", "distance_to_the_next_valence_band_of_its_spin_eV": 0.29, "distance_to_the_valence_top_of_the_other_spin_eV": 0.02}, "ground_state": {"method": "r²SCAN+U", "program": "dft", "energy_above_hull_meV_per_atom": 97, "magnetic_order": "ferromagnetic"}, "notes_on_the_results": {"notes": ["The valence band comes within 0.02 eV of its top at Γ too.", "HSE06 puts the valence top at Γ, so the holes' masses may differ from these.", "The gap of these bands, 0.98 eV, is well under HSE06's, 1.76, but HSE06 can overstate the gaps of such compounds, so either may be the nearer."]}, "run_times": {"this_property": ["r²SCAN+U single point with band energies, 5 runs (8 atoms, 336 k-points, spin-polarised): from 15 s (bands at 262 k-points) to 51 s (bands at 320 k-points) on 16 vCPUs, summing to 2.8 min.", "BoltzTraP2, band interpolation and Boltzmann transport (8 atoms, 6 bands, 641 irreducible k-points): 9 s on 4 vCPUs (Intel Xeon).", "Together these used 45 vCPU-minutes."]}}